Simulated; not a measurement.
{"formula": "Ca5Pd2Ga", "space_group": "I4/mcm", "property": "electric field gradients and quadrupole couplings", "method": {"name": "r²SCAN", "program": "our DFT code", "known_error": "In our tests on 74 crystals, 83 quadrupole couplings of various elements lay typically 10% from the measured ones, and within 25% four times in five, though small ones can be far off."}, "notes": ["The gradients are for atoms at rest. Vzz is the tensor's principal value of largest size. A coupling is the size of eQVzz/h, for the isotope's tabulated quadrupole moment Q (Stone, IAEA, INDC(NDS)-0833, 2021). A site's number counts its element's sites in the structure's order.", "The gradient at Pd is what is left of large parts that cancel. In our repeats of gradients over 0.3 × 10²¹ V/m² that passed our other checks, our DFT code's and VASP's sizes differed by over a quarter at 3 of 36 sites of Pd and 12 of 55 of Pt."], "caution": "Some of these results are doubtful; see the notes after them.", "values": {"sites": {"Ca1": {"Vzz_1e21_V_per_m2": 1.72, "asymmetry": 0.0, "isotope": "43Ca", "quadrupole_coupling_size_MHz": 1.7, "highest_NQR_line_MHz": 0.364}, "Ca2": {"Vzz_1e21_V_per_m2": 0.84, "asymmetry": 0.49, "isotope": "43Ca", "quadrupole_coupling_size_MHz": 0.83, "highest_NQR_line_MHz": 0.173}, "Pd": {"Vzz_1e21_V_per_m2": -7.13, "asymmetry": 0.04, "isotope": "105Pd", "quadrupole_coupling_size_MHz": 114, "highest_NQR_line_MHz": 34.1}, "Ga": {"Vzz_1e21_V_per_m2": 0.68, "asymmetry": 0.0, "Vzz_axis": "along c (towards a neighbouring Ca)", "isotope": "69Ga", "quadrupole_coupling_size_MHz": 2.83, "highest_NQR_line_MHz": 1.41}}}, "structure": {"cell": {"a": 7.779, "c": 14.318}, "sites": [["Ca", "4c", 0, 0, 0], ["Ca", "16l", 0.1715, 0.6715, 0.1398], ["Pd", "8h", 0.376, 0.876, 0], ["Ga", "4a", 0, 0, 0.25]], "relaxed_in": "r²SCAN", "starting_structure": "a calculated one from the Alexandria database"}, "ground_state": {"method": "r²SCAN", "program": "our DFT code", "energy_above_hull_meV_per_atom": 0, "magnetic_order": "none"}, "notes_on_the_results": {"notes": ["By Löwdin's projections, Ga's p orbital along the axis of Vzz holds 0.97 electrons, and the two across it 1.00 each on average. These counts move charge from anions to cations, so they compare only between sites with like neighbours, and to about 0.03 electron. In our tests an imbalance of under 0.2 electron followed the gradient poorly.", "At Ca1, Ca2 and Pd, a coarser mesh of k-points may change the gradient by up to a quarter, or by 0.04 × 10²¹ V/m² where it is small."]}, "run_times": {"this_property": ["Our DFT code, r²SCAN single point with electric field gradients (16 atoms, 432 k-points): 15 s on 16 vCPUs (AMD EPYC).", "Our DFT code, r²SCAN single point with electric field gradients (16 atoms, 200 k-points): 23 s on 4 vCPUs (AMD EPYC).", "Our DFT code, r²SCAN single point (16 atoms, 200 k-points): 38 s on 4 vCPUs (AMD EPYC).", "Together these used 8.1 vCPU-minutes."]}}